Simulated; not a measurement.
{"formula": "RbSr4(BO3)3", "space_group": "Ama2", "property": "Seebeck coefficient against doping and temperature", "of": {"carriers": "electrons"}, "method": {"name": "Boltzmann equation at a constant relaxation time, on HSE06's bands with spin–orbit coupling, as our own script fitted them to its levels and r²SCAN's", "program": "The DFT code and BoltzTraP2 26.3.1", "known_error": "In our only tests with gaps over 1 eV in r²SCAN, on three oxides and TiCoSb, whose gaps reach 2.2 eV, it fell short of all 14 measured coefficients, typically by a third. Our checks add no k-points between the lines that a note describes, so a value can occasionally be off by several times what they show, above all where many bands cross near an edge, as in a supercell."}, "notes": ["Each mass is that of one parabolic band with as many electrons and the same conductivity or Seebeck coefficient.", "The values without an axis are for grains of all orientations side by side.", "While one sign of carrier conducts, the coefficient depends on how the relaxation time changes with energy, and not on its length. The second set of values has scattering in proportion to the density of states, which in doped crystals missed measurements by more, nearly always falling short, and sometimes had the wrong sign.", "The highest power factor is sought among the dopings of 10¹⁷ to 10²¹ per cm³ that give the coefficient the carriers' own sign, and leave the Fermi level within 0.5 eV of the gap.", "Doping only moves the Fermi level in the static crystal's bands, which is crude at 10²¹ per cm³. Phonon drag and polarons are left out, and whether the crystal can be so doped or so heated isn't calculated.", "The remaining notes are on the crystal's structure and ground state.", "The gap in r²SCAN is typically 20 to 30% too narrow, by our tests."], "structure": {"cell": {"a": 11.034, "b": 12.09, "c": 6.912}, "sites": [["Rb", "4b", 0.25, 0.0832, -0.0013], ["Sr", "4a", 0, 0, 0.4664], ["Sr", "4b", 0.25, 0.353, 0.2449], ["Sr", "8c", 0.0297, 0.2855, 0.6132], ["B", "4a", 0, 0, 0.8976], ["B", "4b", 0.25, 0.1248, 0.4373], ["B", "4b", 0.25, 0.3297, 0.8254], ["O", "4a", 0, 0, 0.0962], ["O", "4b", 0.25, 0.0421, 0.5715], ["O", "4b", 0.25, 0.3505, 0.6303], ["O", "8c", 0.0254, 0.4031, 0.2977], ["O", "8c", 0.1416, 0.1677, 0.3619], ["O", "8c", 0.1416, 0.3143, 0.9259]], "relaxed_in": "r²SCAN", "starting_structure": "a calculated one from the Materials Cloud three-dimensional crystals database, as copied in the data set Massive Atomic Diversity"}, "values": {"net_doping_per_cm3": [1e+18, 1e+19, 1e+20, 1e+21], "seebeck_coefficient_microvolt_per_K": {"300 K": [-395, -206, -65, null], "600 K": [-486, -291, -120, null], "900 K": [-540, -344, -161, null]}, "seebeck_coefficient_with_scattering_by_density_of_states_microvolt_per_K": {"300 K": [-350, -164, -41, null], "600 K": [-438, -244, -82, null], "900 K": [-489, -293, -115, null]}, "seebeck_coefficient_by_axis_microvolt_per_K": {"a": {"300 K": [null, null, -66, null], "600 K": [-487, -292, -120, null], "900 K": [-541, -344, -162, null]}, "b": {"300 K": [-396, -206, -65, null], "600 K": [-487, -292, -120, null], "900 K": [-542, -345, -163, null]}, "c": {"300 K": [-394, -204, -64, null], "600 K": [-485, -290, -118, null], "900 K": [-538, -341, -157, null]}}, "conductivity_over_relaxation_time_1e18_per_ohm_m_s": {"300 K": [0.059, 0.59, 5.6, null], "600 K": [0.057, 0.57, 5.5, null], "900 K": [0.055, 0.55, 5.3, null]}, "conductivity_over_relaxation_time_by_axis_1e18_per_ohm_m_s": {"a": {"300 K": [null, null, 5.7, null], "600 K": [0.059, 0.58, 5.6, null], "900 K": [0.057, 0.56, 5.5, null]}, "b": {"300 K": [0.065, 0.64, 6.1, null], "600 K": [0.063, 0.63, 6.0, null], "900 K": [0.061, 0.61, 5.9, null]}, "c": {"300 K": [0.052, 0.52, 4.8, null], "600 K": [0.05, 0.5, 4.7, null], "900 K": [0.048, 0.48, 4.5, null]}}, "fermi_level_above_the_conduction_band_bottom_eV": {"300 K": [-0.05, 0.02, 0.16, null], "600 K": [-0.16, -0.04, 0.14, null], "900 K": [-0.29, -0.11, 0.12, null]}, "conductivity_mass_in_electron_masses": {"300 K": [0.48, 0.48, 0.51, null], "600 K": [0.49, 0.5, 0.52, null], "900 K": [0.51, 0.51, 0.53, null]}, "seebeck_mass_in_electron_masses": {"300 K": [0.47, 0.47, 0.48, null], "600 K": [0.47, 0.47, 0.48, null], "900 K": [0.48, 0.48, 0.49, null]}, "highest_power_factor_over_relaxation_time_1e10_W_per_m_K2_s": {"300 K": 2.8, "600 K": 7.9, "900 K": 14}, "doping_at_that_power_factor_per_cm3": {"300 K": 3e+19, "600 K": 8e+19, "900 K": 1e+20}, "seebeck_coefficient_at_that_power_factor_microvolt_per_K": {"300 K": -129, "600 K": -132, "900 K": -140}, "gap_of_these_bands_eV": 6.11}, "ground_state": {"method": "r²SCAN", "program": "dft", "energy_above_hull_meV_per_atom": 0, "magnetic_order": "none"}, "notes_on_the_results": {"notes": ["The bands are r²SCAN's, corrected by a fit to HSE06's own levels at 36 k-points. Near the edges the fit misses a point that is left out of it by about 2 meV, on average.", "The bands have a gap of 6.11 eV, against a gap of 5.09 eV in r²SCAN with spin–orbit coupling.", "Within 0.3 eV of their bottom, the conduction bands have minima at Γ (one valley).", "The sums count the calculated bands' states within 1.2 eV of the band edges, with BoltzTraP2's limit on the Fermi function's argument (fd._FD_XMAX) set to 60. For the second set, our script finds the mean squared velocity at each energy in bins of 0.005 meV, on up to eight randomly shifted k-meshes.", "BoltzTraP2 interpolated the bands from 212 k-points that symmetry leaves distinct, and misses further points near the edges by about 1 meV. The crystal's lattice planes lie up to 11.0 Å apart, so each k-point near a band edge was put on a line of 12 across the zone, at right angles to those planes. As a check, the sums were repeated with lines of half as many, and with a Fourier series that is smoother from one line to the next, each time with other random shifts. That changes the given tables of Seebeck coefficients and conductivities by 4% or less, with a coefficient's size taken as at least 86 μV/K and at most 500. Any that it changes by over 5%, or doesn't give, is null, as is an axis's coefficient wherever its conductivity is. So is any mass or power factor that rests on one, or itself changes by over 10%, or whose best doping isn't settled.", "A Seebeck coefficient is also null where the Fermi level would lie over 0.5 eV beyond the gap, which wasn't calculated."]}, "run_times": {"this_property": ["r²SCAN+SOC single point with band energies, 5 runs (34 atoms, 24 k-points): from 28 s (bands at 13 k-points) to 2.0 min (bands at 59 k-points) on 16 vCPUs, summing to 5.3 min.", "Gaussian-process model of a hybrid's correction to the bands, 3 runs: 1 to 2 s each on 4 vCPUs (Intel Xeon), summing to 4 s.", "HSE06+SOC single point with band energies, 5 runs (34 atoms, 12 k-points, bands at 6 k-points, light settings): 4.3 to 6.3 min each on 32 vCPUs (Intel Xeon), summing to 26 min.", "r²SCAN+SOC single point with band energies, 2 runs (34 atoms, 24 k-points, bands at 69 k-points): 6.4 to 6.6 min each on 16 vCPUs (Intel Xeon).", "BoltzTraP2, band interpolation and Boltzmann transport, 3 runs (34 atoms, 44 bands): from 52 s (212 irreducible k-points) to 65 s (151 irreducible k-points) on 4 vCPUs (AMD EPYC), summing to 2.8 min.", "BoltzTraP2, band interpolation and search for valleys (34 atoms, 44 bands, 80 irreducible k-points): 3 s on 4 vCPUs (AMD EPYC).", "Together these used 19 vCPU-hours."]}}